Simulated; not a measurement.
{"formula": "Sc3InS6", "space_group": "R3", "property": "point defect", "of": {"defect": "interstitial H"}, "method": {"name": "HSE06 supercell at one k-point, with the atoms held where r²SCAN left them after a search in PBEsol, and corrected for its size", "program": "VASP 6.6.1, with our DFT code for the band gap and the permittivities, and pydefect 0.10.1 for the correction", "known_error": "Hydrogen's levels were 0.09 eV from measured ones on average in eight semiconductors."}, "notes": ["Charges from +1 to −1 were calculated, in a supercell of 50 atoms whose images lie 9.5 Å apart. There, at one mean-value k-point, away from Γ, VASP relaxed twelve defect structures with PBEsol, and then, with r²SCAN, the best at each charge that the defect held. A relaxation stops, often at its first step in the second functional, once it is predicted to gain under 4 meV more in the first or 8 meV in the second, and that gain is counted. One that runs out of steps may have up to 50 meV left. The size correction (after Kumagai and Oba) uses a static permittivity of 20 to 23 by axis.", "Only its likeliest places were calculated, so a lower one may have been missed. Only the nearest neighbours are listed, so longer bonds may be left out.", "The remaining notes are on the crystal's structure and ground state.", "The gap in r²SCAN is typically 20 to 30% too narrow, by our tests."], "caution": "Some of these results are doubtful; see the notes after them.", "values": {"host_band_gap_eV": 2.4, "stable_charges": [1, -1], "transition_levels": [{"charges": "+1/-1", "above_valence_band_eV": 2.27, "below_conduction_band_eV": 0.14}]}, "structure": {"cell": {"a": 6.495, "c": 17.626}, "sites": [["Sc", "3a", 0, 0, 0], ["Sc", "3a", 0, 0, 0.1958], ["Sc", "3a", 0, 0, 0.5049], ["In", "3a", 0, 0, 0.7017], ["S", "9b", 0.0015, 0.69, 0.5972], ["S", "9b", 0.0107, 0.3102, 0.0975]], "relaxed_in": "r²SCAN", "starting_structure": "a calculated one from the Alexandria database"}, "ground_state": {"method": "r²SCAN", "program": "our DFT code", "energy_above_hull_meV_per_atom": 45, "magnetic_order": "none"}, "notes_on_the_results": {"notes": ["VASP then ran HSE06 on two of the defect's structures and on the perfect cell, with the atoms held. Those are the states that were stable in r²SCAN or might become so, and the hybrid hasn't tested any other charge. The valence-band top is the perfect cell's highest level, moved by r²SCAN's step from its k-point to the true top, and the gap of 2.4 eV is HSE06's by our DFT code.", "As the Fermi level rises through the gap, the defect's charge goes from +1 to −1. (+1/−1) lies 2.27 eV above the valence-band top and 0.14 eV below the conduction-band bottom. It takes more than one electron at once (negative U), and there the charge 0 lies 0.11 eV higher by a hydrogen-like estimate.", "Counting from the valence-band top, the study from r²SCAN's energies, in the same gap, has (+1/−1) at 2.18 eV.", "At a charge of +1, it has 1 S at 1.38 Å. At a charge of −1, it has 2 Sc at 1.85 to 1.91 Å and 1 S at 2.23 Å.", "HSE06 often makes so wide a gap too narrow, by a few tenths of an eV or, in the widest, by over 2 eV, so levels may lie further from one edge or both than is given, and one just inside the true gap may be missed."]}, "run_times": {"this_property": ["Our DFT code, r²SCAN single point (10 atoms, 50 k-points): 7 s on 4 vCPUs (Intel Xeon 6975P-C).", "Our DFT code, HSE06 single point with band energies (10 atoms, 50 k-points, bands at 2 k-points): 57 s on 16 vCPUs (AMD EPYC).", "Our DFT code, r²SCAN single point with band energies (10 atoms, 98 k-points, bands at 4 k-points): 12 s on 4 vCPUs (Intel Xeon Platinum 8259CL).", "Our DFT code, r²SCAN DFPT Γ-point phonons, permittivity and Born charges with their ground state (10 atoms, 81 k-points, further k-points of its own for the field's response): 5 s on one H100 GPU.", "pydefect, finite-size charge corrections, 14 runs: 2 to 3 s each on 4 vCPUs (AMD EPYC), summing to 30 s.", "Its runs, timed or not, include those on the perfect crystal, and the semilocal search for the defect's structures."]}}